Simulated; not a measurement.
{"formula": "CuGeON", "space_group": "Pmc2_1", "property": "large polarons", "method": {"name": "r²SCAN, by Fröhlich's model and Feynman's solution of it, from the band masses, the Born charges and the vibrations at Γ", "program": "dft", "known_error": "In our tests on six simple semiconductors and halides, the electrons' coupling lay within 20% of the value that follows from measurements in five (listed by Devreese, arXiv:cond-mat/0004497) and was half of it in CuCl (whose measured phonon we took from memory), and holes, edges of d or f bands and compounds of Pb, Bi or Po weren't tested."}, "notes": ["Masses are in electron masses, at the polar phonons' energy from each band edge, and α is the Fröhlich coupling. The model leaves out short-range forces, which can trap a carrier whatever its α.", "Here k is in the reciprocal vectors of the cell that is given.", "The remaining notes are on the crystal's structure and ground state.", "r²SCAN puts Cu's and Ag's filled d levels too high, so such a compound's gap is typically 0.6 to 1.1 eV too narrow, and can close."], "caution": "Some of these results are doubtful; see the notes after them.", "values": {"electron_frohlich_coupling": 0.788, "electron_polaron_binding_meV": 49, "electron_polaron_mass_m_e": 0.61, "hole_frohlich_coupling": 1.3, "hole_polaron_binding_meV": 84, "hole_polaron_mass_m_e": 1.6, "mean_longitudinal_polar_phonon_meV": 61}, "structure": {"cell": {"a": 3.066, "b": 6.745, "c": 5.1}, "sites": [["Cu", "2a", 0, 0.0112, 0], ["Ge", "2b", 0.5, 0.3512, 0.3187], ["O", "2b", 0.5, 0.4207, 0.6531], ["N", "2a", 0, 0.2054, 0.2626]], "relaxed_in": "r²SCAN", "starting_structure": "a calculated one from the Open Quantum Materials Database"}, "ground_state": {"method": "r²SCAN", "program": "dft", "energy_above_hull_meV_per_atom": 102, "magnetic_order": "none"}, "notes_on_the_results": {"notes": ["ε∞ is 5.14 and ε₀ is 8.12, and 1/ε∞ − 1/ε₀, as a mean over directions, is 0.0695. The longitudinal polar modes that screen most lie between 27 and 115 meV. One mean stands for them only roughly.", "Electrons, at Γ: the conductivity mass is 0.53, and α uses ⟨√m⟩² = 0.53. Summed over the polar modes, α is 0.79, and with a mean phonon of 62 meV the length √(ħ/2mω) is 10.8 Å. The polaron is bound by 48.9 meV, and its mass is 0.61.", "Holes, at the zone-boundary point k = (0.5, 0, 0): the conductivity mass is 1.1, and α uses ⟨√m⟩² = 1.5. Summed over the polar modes, α is 1.30, and with a mean phonon of 64 meV the length √(ħ/2mω) is 6.3 Å. The polaron is bound by 84.4 meV, and its mass is 1.6. With the band's anisotropy, the coupling is taken to add to the polaron's mass as α = 1.69 would in a round band. By direction and band, the masses run from about 0.65 to 13 or more, so one mass stands for them only roughly.", "With so narrow a calculated gap, ε∞ and a light band's mass can be far off, and the polarons' values with them."]}, "run_times": {"this_property": ["r²SCAN DFPT Γ-point phonons, permittivity and Born charges with their ground state (8 atoms, 144 k-points, further k-points of its own for the field's response): 44 s on 16 vCPUs (AMD EPYC).", "r²SCAN single point with band energies, 2 runs (8 atoms, 96 k-points, bands at 56 k-points): 14 s each on 4 vCPUs (AMD EPYC).", "Together these used 14 vCPU-minutes."]}}